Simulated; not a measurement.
{"formula": "Mo2PdPt3", "space_group": "Pmm2", "property": "optical response and colour of a metal", "method": {"name": "r²SCAN", "program": "dft", "known_error": "In our tests on 21 metals, its reflectance near 633 nm missed the measured one by 4 percentage points in the median, but by 19 to 28 in copper, TiN and AuAl₂, and in an earlier test by 38 in VN."}, "notes": ["The spectrum is that of independent particles, without local fields or spin–orbit coupling. The free electrons' damping isn't calculated, but taken as 0.1 eV. The transitions between bands are smeared by 0.1 eV, and their lifetimes, which would smooth peaks and dips, are left out.", "A reflectance is a flat surface's at normal incidence, and the colour is that of its mirror reflection in daylight. They and ε are means over polarisations. The film is free-standing and has that mean ε, and the sunlight is AM1.5G. The sphere is far smaller than the wavelength, and a value for a range is a mean over photon energy. The dip is the lowest clear local minimum from 390 to 750 nm, and its place is only rough.", "The lowest plasmon is taken as the first energy at which ε₁ rises through zero with an ε₂ under 2, or under 5 if that zero is sharp."], "values": {"unscreened_plasma_energy_of_free_electrons_eV": 5.59, "least_unscreened_plasma_energy_over_polarisations_eV": 3.96, "polarisation_of_plasmon_and_onset": "along a", "lowest_plasmon_eV": null, "interband_onset_eV": null, "reflectance_percent": {"450 nm": 66, "550 nm": 62, "633 nm": 60, "650 nm": 60}, "permittivity_at_633_nm": {"ε1": 8.2, "ε2": 36}, "dip_in_reflectance": {"wavelength_nm": 700, "reflectance_percent": 60}, "interband_ε2": {"0.5 eV": 44, "0.75 eV": 45, "1 eV": 53, "1.25 eV": 42, "1.5 eV": 35, "2 eV": 36, "3 eV": 31, "5 eV": 8.5}, "colour_CIELAB": {"L*": 83, "a*": 0, "b*": -3, "C*": 3}, "sunlight_absorbed_by_an_opaque_piece_percent": 34, "daylight_through_a_10_nm_film_percent": 10, "width_of_hyperbolic_range_eV": 0.0, "absorption_of_a_small_sphere_in_water_um2_per_um3": {"400 to 700 nm": 7.1, "700 to 1350 nm": 3.2}, "mean_interband_ε2_from_800_to_2500_nm": 44}, "structure": {"cell": {"a": 2.759, "b": 3.946, "c": 8.283}, "sites": [["Mo", "1a", 0, 0, 0], ["Mo", "1d", 0.5, 0.5, 0.4989], ["Pd", "1a", 0, 0, 0.6656], ["Pt", "1a", 0, 0, 0.3396], ["Pt", "1d", 0.5, 0.5, 0.1627], ["Pt", "1d", 0.5, 0.5, 0.8335]], "relaxed_in": "r²SCAN", "starting_structure": "a calculated one from the Open Quantum Materials Database"}, "ground_state": {"method": "r²SCAN", "program": "dft", "energy_above_hull_meV_per_atom": 0, "magnetic_order": "none"}, "notes_on_the_results": {"notes": ["The free electrons' plasma energy is 5.59 eV (7.3 along a, 4.9 along b and 4.0 along c). The plasmon is given for light polarised along a, where the crystal conducts best. That polarisation's ε₁ first rises through zero at 1.91 eV, but with an ε₂ of 28 that is too damped to count as a plasmon. That polarisation has no plasmon up to 24 eV.", "Up to 8 eV, the mean ε₂ of the transitions between bands has a local peak of 53 at 1.0 eV. For light polarised along a, the ε₂ of the transitions between bands is already over 1 at 0.3 eV, the lowest energy that is looked at, so no onset is given.", "At 633 nm, depending on the polarisation, it reflects 59% along a, 60% along b and 63% along c, a contrast of 4 points.", "The absorption of a small sphere of it in water has no strong, clear peak between 0.5 and 5 eV, but rises to 55 μm² per μm³ by 5 eV. The sphere's plasmon needs ε₁ near −3.5 and a small ε₂.", "From 0.56 eV to 1.91 eV, ε₁ is negative for one polarisation and positive for another, and that is the widest of several such stretches. But to count as hyperbolic it has to be larger in size than ε₂ in both, and no such range is 0.05 eV wide. Within that stretch it comes nearest at 0.72 eV, where ε is −65 + 68i along a, −7.9 + 60i along b and 28 + 30i along c."]}, "run_times": {"this_property": ["r²SCAN single point with independent-particle optics (6 atoms, 672 k-points, 336-point k-mesh for the optics, 111 bands, k·p interpolation between the k-points): 95 s on 4 vCPUs (AMD EPYC)."]}}